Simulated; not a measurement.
{"formula": "RbNaMoF6", "space_group": "P-31c", "property": "relaxed structure and formation energy", "method": {"name": "r²SCAN+U (U = 2.7 eV on Mo)", "program": "dft", "known_error": "On oxides and halides with a U in our tests, it missed measured formation enthalpies by 0.03 eV per atom and volumes by 1% on average. Its competing phases and elements may have used any of our builds. Put on one zero, their energies agreed within 0.13 meV per atom in nine of ten, but about one magnetic run in fifty ended in another state."}, "notes": ["A learned potential took the relaxation's first steps, and DFT finished it. No distortion of lower symmetry was looked for, except any that an order of spins or orbitals brings, so the crystal may be unstable against one.", "The hull is built from a list of measured and predicted phases of these elements, in the same method. Most of those were relaxed by a learned potential and then loosely by DFT, which in a few left the potential's cell as it was.", "The energies of the metals with a U, and of O₂, F₂ and Cl₂, each have a shift that is fitted to measured formation enthalpies.", "In our tests on fluorides of Cr and Co, the method favoured the metal's higher valence by about 0.2 eV per metal atom, which bears on the energy above the hull.", "The formation energy is relative to bcc Rb, bcc Na, Mo's fitted energy and F₂'s fitted energy.", "Our list of phases has no other structure of this formula, so none was compared.", "The gap in r²SCAN+U may be too narrow, but a U on Mo or W can also open a gap in a crystal that is really a metal.", "r²SCAN+U can choose the wrong magnetic order, or give one to a crystal that really has none."], "caution": "Some of these results are doubtful; see the notes after them.", "values": {"formation_energy_eV_per_atom": -2.936, "energy_above_hull_meV_per_atom": 31, "band_gap_eV": 1.94, "gap_is_direct": true, "least_direct_gap_eV": 1.94, "density_g_per_cm3": 3.15, "volume_Å3_per_atom": 18.66, "magnetic_order": "ferromagnetic", "kind_of_order_is_decided_in_this_method": false, "net_moment_μB_per_formula_unit": 2.0, "dimensions_of_bonding": 3, "is_polar": false, "nearest_neighbours_Å": {"Mo–F": 1.97, "Na–F": 2.31, "Rb–F": 2.81}, "neighbours": {"Rb": "6 F at 2.81 Å [RbF₆ octahedron, angles 82 to 98°]", "Na": "6 F at 2.31 Å [NaF₆ octahedron, angles 72 to 98°]", "Mo": "6 F at 1.97 Å [MoF₆ octahedron]", "F": "1 Mo at 1.97 Å, 1 Na at 2.31 Å and 1 Rb at 2.81 Å"}, "shortest_distances_of_other_pairs_Å": {"Na–Mo": 3.3}, "lowest_mixture_of_other_formulas": [{"formula": "Na2MoF6", "space_group": "P2_1/c", "share_of_atoms": 0.5, "formation_energy_eV_per_atom": -2.936, "structure_is_by_analogy": true}, {"formula": "Rb2MoF6", "space_group": "P-3m1", "share_of_atoms": 0.5, "formation_energy_eV_per_atom": -2.997, "structure_is_from": "our own calculations"}], "energy_above_that_mixture_meV_per_atom": 31}, "structure": {"cell": {"a": 5.722, "c": 11.846}, "sites": [["Rb", "2b", 0, 0, 0], ["Na", "2c", "1/3", "2/3", 0.25], ["Mo", "2d", "2/3", "1/3", 0.25], ["F", "12i", 0.0444, 0.3924, 0.6547]], "relaxed_in": "r²SCAN+U (U = 2.7 eV on Mo)", "before_relaxation": {"source": "a calculated one from the Alexandria database", "space_group": "P-31c", "cell": {"a": 5.868, "c": 11.825}, "sites": [["Rb", "2b", 0, 0, 0], ["Na", "2c", "1/3", "2/3", 0.25], ["Mo", "2d", "2/3", "1/3", 0.25], ["F", "12i", 0.0456, 0.3942, 0.6529]]}}, "notes_on_the_results": {"notes": ["The lowest orders that were compared lie within 1 meV per magnetic atom of each other, so in this method the crystal would order only below about 10 K, if at all, unless other pairs of spins couple more strongly.", "Through its 6 F, Na shares edges with 3 Mo. Through its 6 F, Mo shares edges with 3 Na. That count leaves out Rb.", "The magnetic order is undecided, since the lowest states are too close to rank with confidence.", "Occupations of the d shells' natural orbitals, out of 1 for each spin, with U = 2.7 eV on Mo: Mo, majority 0.98 × 2, 0.29 × 2, 0.21 and minority 0.27 × 2, 0.17, 0.15 × 2.", "The electrons with a U may settle in several states, and this is the lowest that a search found in this cell.", "The band gap is direct, at Γ. Both edges of the gap belong to the majority spin. The valence bands are as high at M, to within 0.01 eV."]}, "run_times": {"relaxation_and_ground_state": ["The learned potential PET-MAD, first guess at the structure, which DFT may not use (18 atoms): 19 s on 4 vCPUs (AMD EPYC).", "r²SCAN+U single point, 5 runs (18 atoms, 32 k-points, spin-polarised): from 12 s (light settings) to 19 s on 4 vCPUs (Intel Xeon), summing to 78 s.", "r²SCAN+U single point, 6 runs (spin-polarised): from 7 s to 17 s (both of those: 36 atoms, 16 k-points, light settings) on 16 vCPUs, summing to 61 s.", "r²SCAN+U search for the lowest filling of the orbitals, 2 runs (18 atoms, 12 k-points, spin-polarised, light settings): 11 s to 1.9 min each on 4 vCPUs (Intel Xeon).", "r²SCAN+U relaxation (18 atoms, 32 k-points, spin-polarised, 6 steps): 7 s on 16 vCPUs (AMD EPYC).", "r²SCAN+U single point (18 atoms, 32 k-points, light settings): 13 s on 4 vCPUs (Intel Xeon).", "r²SCAN+U single point with band energies, 2 runs (18 atoms, 150 k-points, spin-polarised): 8 s (bands at 39 k-points) and 30 s (bands at 21 k-points) on 16 vCPUs.", "Together these used 44 vCPU-minutes."]}}